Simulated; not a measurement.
{"material": "ZrO2 with Sm on 6.25% of the cation sites and compensating vacancies on 1.56% of the O sites, stress-free", "series": ["ZrO2 with 2 X on cation sites and 1 anion vacancy, in a cell of 32 formula units, stress-free: the element X changes", "Fluorite oxides with 2 Sm on cation sites and 1 anion vacancy, in a cell of 32 formula units, stress-free: the host changes", "ZrO2 with 2n Sm on cation sites and n anion vacancies, in a cell of 32 formula units, stress-free: the number n changes"], "method": "Plane-wave PAW DFT in our DFT code, with static nuclei, in a neutral periodic cell of 32 formula units, Zr30Sm2O63. Structures were searched with the learned potential PET-MAD, which also proposed the steps, and relaxed on r²SCAN+rVV10's forces at the k-point (¼, ¼, ¼). Values in r²SCAN, PBEsol and LDA are each relaxed again in that functional, on its own lattice, and HSE06's are single points on the r²SCAN+rVV10 structures. Energies, gaps and charges are taken on four k-points that include Γ, after a search for lower electronic states, which also tries spin in the main method, and in the others if the gap is narrow. A gap is between the last filled and the first empty level there, a defect's included. The smooth cutoff is centred at 570 eV, or 510 eV in HSE06. The cell's edges are free and its angles held. The polar phase's long axis is a, its polar and spacer layers alternate along b, and its polar axis is c. Space groups are those of the pure oxides. The starting state was tested for a plateau by relaxing its atoms further, towards 0.001 eV/Å, and then its cell if they moved, and any fall of over 0.5 meV per formula unit was kept. The reversed states and any minimum on a route weren't tested so. The cations are in one fixed quasi-random arrangement. The 4f shell of Sm is held in the core. Coordinations are Hoppe's effective ones, with their weighted bond lengths. The dopants' and vacancies' sites aren't searched again in the reversed state, so it can differ in energy. Uniform reversal is a climbing elastic band on which the rows of anions along c are held in step, as is the ions' net shift along a and b. The atoms are otherwise free. A barrier is its top over the starting state. That top wasn't tested for a second unstable direction, so a lower way may lie beside it. The polarisation is half the charge that a reversal moves along c, by Berry phases. Those phases, and the images' and the reversed state's energies, are at (¼, ¼, ¼). The steepest slope is the field along c at which the band's own path would run downhill throughout. Nothing is relaxed in a field, so it only estimates the intrinsic coercive field. Real films switch by nuclei and moving walls, at lower fields. The free path holds no atoms, and its barrier depends on the cell's size. It was searched with PET-MAD, on which its way between the saddles rests. The other methods have only the saddle that is highest in the main one.", "known_errors": ["The checks against measurements give mean differences, for r²SCAN+rVV10 unless another method is named. Our marks were set beforehand. A value's is in brackets, and changes between compositions or stresses have to be within 50% of their size, with 80% going the right way.", "The polarisation by the tetragonal route, against spontaneous ones inferred from Y-doped HfO2 films: 12% off on 3 values (mark 20%). This met our marks.", "That polarisation, against √3 times the remanent one of (111) HfO2 films with Ce, Y or Zr: 2.1 times as large on 5 values (mark 20%); the changes are 46% off; 2 of 2 go the right way. This missed our marks. A remanent value counts only the part of a film that is polar and switches.", "The steepest slope of a uniform reversal's energy against its polarisation, on the route where it's least, against the coercive fields along c of (111) HfO2 films with Ce, Y or Zr: 7.7 times as large on 5 values (mark 50%). This missed our marks. Films switch by nuclei and moving walls.", "Barriers have no measured values. Other dopants weren't checked, nor the effects of vacancies or strain.", "VASP's r²SCAN+rVV10 differs by 4% on 22 barriers (of 74 meV per formula unit on average).", "In undoped crystals, on 24 barriers (of 106 meV per formula unit on average), the differences from the RPA are 5% for r²SCAN+rVV10, 7% for r²SCAN, 5% for PBEsol, 9% for LDA and 12% for HSE06.", "The free path is searched twice, the second time harder, and the lower sound one is kept. ", "Our DFT code warns that the Berry phases' mesh is coarse, but 2×2×4 k-points changed 15 polarisations by 0.3% at most.", "Another quasi-random arrangement of the dopants changed 48 uniform barriers by 11% on average, and 37 meV per formula unit at most."], "starting_state": {"r²SCAN+rVV10": {"a_b_c_A": [5.291, 5.082, 5.118], "volume_per_cation_site_A3": 34.4, "by_element": {"Sm": {"coordination": 6.5, "bond_A": 2.323, "bader_charge_e": 2.19}, "Zr": {"coordination": 6.6, "bond_A": 2.144, "bader_charge_e": 2.69}, "O": {"coordination": 3.4, "bond_A": 2.149, "bader_charge_e": -1.35}}, "mean_anion_shifts_from_fluorite_A": {"tetragonal_along_a": 0.349, "polar_along_c": 0.271, "antipolar_along_c": 0.266}}, "gap_eV": {"r²SCAN+rVV10": 3.72, "HSE06": 4.8}}, "uniform_reversal": {"by the tetragonal structure": {"motion": "The threefold oxygens go back through their fluorite sites, and the same layers end polar.", "barrier_meV_per_formula_unit": {"r²SCAN+rVV10": 36.0, "r²SCAN": 35.6, "PBEsol": 34.1, "HSE06": 34.9}, "polarisation_uC_per_cm2": {"r²SCAN+rVV10": 47.3, "r²SCAN": 45.4, "PBEsol": 48.1, "LDA": 49.3}, "steepest_slope_as_a_field_there_and_back_MV_per_cm": {"r²SCAN+rVV10": [7.6, 4.3], "r²SCAN": [7.4, 4.2], "PBEsol": [7.4, 4.5], "LDA": [8.2, 7.4]}, "reversed_state's_energy_meV_per_formula_unit": {"r²SCAN+rVV10": 24.3, "r²SCAN": 23.6, "PBEsol": 21.5, "LDA": 21.4}, "r²SCAN+rVV10": {"tetragonal_minimum": "yes", "anions'_mean_travel_against_the_cations_A": 0.524, "effective_charge_of_an_anion_over_that_travel_e": -1.97, "images": {"charge_switched_uC_per_cm2": [0.0, 6.2, 12.5, 18.8, 24.5, 35.2, 46.3, 56.4, 66.1, 75.1, 81.9, 88.3, 94.6], "energy_meV_per_formula_unit": [0.0, 4.6, 14.5, 22.7, 25.3, 18.8, 11.9, 18.7, 30.7, 35.9, 33.1, 27.4, 24.3], "largest_force_left_eV_per_A": 0.07}}, "top": {"r²SCAN+rVV10": {"a_b_c_A": [5.256, 5.114, 5.123], "volume_per_cation_site_A3": 34.43, "by_element": {"Sm": {"coordination": 6.9, "bond_A": 2.32, "bader_charge_e": 2.2}, "Zr": {"coordination": 6.4, "bond_A": 2.141, "bader_charge_e": 2.69}, "O": {"coordination": 3.3, "bond_A": 2.148, "bader_charge_e": -1.35}}, "mean_anion_shifts_from_fluorite_A": {"tetragonal_along_a": 0.295, "polar_along_c": -0.139, "antipolar_along_c": -0.112}}, "gap_eV": {"r²SCAN+rVV10": 3.92, "HSE06": 5.02}}}, "with the layers changing roles": {"motion": "The spacer layers turn polar as the polar ones turn into spacers. Halfway is the Pbcn structure, or the tetragonal one where the antipolar shift vanishes.", "barrier_meV_per_formula_unit": {"r²SCAN+rVV10": 33.4, "r²SCAN": 32.6, "PBEsol": 32.4, "HSE06": 32.9}, "polarisation_uC_per_cm2": {"r²SCAN+rVV10": 46.7, "r²SCAN": 44.5, "PBEsol": 47.4, "LDA": 49.0}, "steepest_slope_as_a_field_there_and_back_MV_per_cm": {"r²SCAN+rVV10": [7.8, 4.6], "r²SCAN": [7.8, 4.3], "PBEsol": [7.7, 4.5], "LDA": [7.7, 6.0]}, "reversed_state's_energy_meV_per_formula_unit": {"r²SCAN+rVV10": 19.8, "r²SCAN": 18.7, "PBEsol": 19.1, "LDA": 20.3}, "antipolar_shift_near_halfway_A": {"r²SCAN+rVV10": 0.03, "r²SCAN": 0.02, "PBEsol": 0.02, "LDA": 0.01}, "r²SCAN+rVV10": {"anions'_mean_travel_against_the_cations_A": 0.518, "effective_charge_of_an_anion_over_that_travel_e": -1.97, "images": {"charge_switched_uC_per_cm2": [0.0, 3.2, 6.4, 9.6, 12.9, 16.2, 19.8, 23.6, 27.4, 31.7, 36.1, 41.8, 47.6, 52.9, 57.6, 62.2, 66.2, 70.0, 73.6, 77.1, 80.6, 84.0, 87.2, 90.3, 93.5], "energy_meV_per_formula_unit": [0.0, 1.3, 4.6, 9.3, 14.7, 20.0, 24.4, 27.1, 27.8, 26.6, 23.8, 20.9, 18.9, 20.1, 24.2, 28.5, 31.8, 33.4, 33.4, 32.1, 29.6, 26.3, 23.3, 20.8, 19.8], "largest_force_left_eV_per_A": 0.07}}, "top": {"r²SCAN+rVV10": {"a_b_c_A": [5.254, 5.115, 5.119], "volume_per_cation_site_A3": 34.4, "by_element": {"Sm": {"coordination": 6.9, "bond_A": 2.329, "bader_charge_e": 2.2}, "Zr": {"coordination": 6.3, "bond_A": 2.139, "bader_charge_e": 2.69}, "O": {"coordination": 3.2, "bond_A": 2.147, "bader_charge_e": -1.35}}, "mean_anion_shifts_from_fluorite_A": {"tetragonal_along_a": 0.291, "polar_along_c": -0.109, "antipolar_along_c": 0.107}}, "gap_eV": {"r²SCAN+rVV10": 3.95, "HSE06": 5.04}}}, "across the cation planes": {"motion": "The threefold oxygens go on through a plane of cations, by the Pbcm structure. That moves charge the opposite way to the other two routes.", "barrier_meV_per_formula_unit": {"r²SCAN+rVV10": 127.2, "r²SCAN": 138.4, "PBEsol": 130.3, "LDA": 128.4, "HSE06": 157.4}, "polarisation_uC_per_cm2": {"r²SCAN+rVV10": 66.1, "r²SCAN": 67.6, "PBEsol": 66.2, "LDA": 66.3}, "steepest_slope_as_a_field_there_and_back_MV_per_cm": {"r²SCAN+rVV10": [14.6, 14.0], "r²SCAN": [15.4, 14.9], "PBEsol": [15.2, 14.7], "LDA": [15.4, 14.7]}, "reversed_state's_energy_meV_per_formula_unit": {"r²SCAN+rVV10": 3.6, "r²SCAN": 3.8, "PBEsol": 3.3, "LDA": 3.0}, "r²SCAN+rVV10": {"anions'_mean_travel_against_the_cations_A": 0.715, "effective_charge_of_an_anion_over_that_travel_e": -2.02, "images": {"charge_switched_uC_per_cm2": [0.0, 9.1, 19.4, 32.2, 48.2, 66.1, 83.1, 98.7, 112.5, 123.9, 132.2], "energy_meV_per_formula_unit": [0.0, 9.4, 39.5, 76.3, 111.7, 127.2, 113.6, 78.8, 37.8, 10.9, 3.6], "largest_force_left_eV_per_A": 0.07}}, "top": {"r²SCAN+rVV10": {"a_b_c_A": [5.319, 5.024, 5.035], "volume_per_cation_site_A3": 33.64, "by_element": {"Sm": {"coordination": 6.5, "bond_A": 2.343, "bader_charge_e": 2.19}, "Zr": {"coordination": 6.1, "bond_A": 2.127, "bader_charge_e": 2.67}, "O": {"coordination": 3.1, "bond_A": 2.122, "bader_charge_e": -1.34}}, "mean_anion_shifts_from_fluorite_A": {"tetragonal_along_a": 0.357, "polar_along_c": 0.62, "antipolar_along_c": 0.62}}, "gap_eV": {"r²SCAN+rVV10": 3.7, "HSE06": 4.73}}}}, "easiest_uniform_route": {"r²SCAN+rVV10": "with the layers changing roles", "r²SCAN": "with the layers changing roles", "PBEsol": "with the layers changing roles or by the tetragonal structure (within 2 meV)", "HSE06": "with the layers changing roles or by the tetragonal structure (within 2 meV)"}, "lowest_free_path_found": {"search": "PET-MAD relaxed 14 paths, towards 3 reversed states. The one that was kept, by its r²SCAN+rVV10 top, began as the route with the layers changing roles, taken as a moving front. It has 2 high summits in PET-MAD, of which r²SCAN+rVV10 refined 1.", "barrier_meV_per_formula_unit": {"r²SCAN+rVV10": 28.4, "r²SCAN": 27.7, "PBEsol": 27.5, "LDA": 24.4, "HSE06": 26.8}, "r²SCAN+rVV10": {"barrier_eV_per_cell": 0.91, "barrier_over_the_lowest_uniform_one": 0.85, "rows_of_oxygen_at_the_top": {"under a fifth of the way": 0, "on their way": 8, "over four fifths of the way": 8}}, "top": {"r²SCAN+rVV10": {"a_b_c_A": [5.259, 5.115, 5.123], "volume_per_cation_site_A3": 34.44, "by_element": {"Sm": {"coordination": 7.0, "bond_A": 2.34, "bader_charge_e": 2.2}, "Zr": {"coordination": 6.4, "bond_A": 2.139, "bader_charge_e": 2.69}, "O": {"coordination": 3.3, "bond_A": 2.147, "bader_charge_e": -1.35}}, "mean_anion_shifts_from_fluorite_A": {"tetragonal_along_a": 0.3, "polar_along_c": -0.12, "antipolar_along_c": 0.13}}, "gap_eV": {"r²SCAN+rVV10": 3.99, "HSE06": 5.08}}}, "changes": {"from": "ZrO2, stress-free", "the barrier to uniform reversal by the tetragonal structure, in meV per formula unit": {"r²SCAN+rVV10": -6.2, "r²SCAN": -5.2, "PBEsol": -7.4, "HSE06": -6.2, "methods_agree_on_the_sign": "yes"}, "the barrier to uniform reversal with the layers changing roles, in meV per formula unit": "Not compared, as the two cases' bands pass by different structures halfway.", "the barrier to uniform reversal across the cation planes, in meV per formula unit": {"r²SCAN+rVV10": -1.9, "r²SCAN": -4.0, "PBEsol": -4.5, "LDA": -2.3, "HSE06": -6.4, "methods_agree_on_the_sign": "too close to tell"}, "the barrier on the lowest free path found, in meV per formula unit": {"r²SCAN+rVV10": -13.8, "r²SCAN": -13.1, "PBEsol": -14.1, "LDA": -13.9, "HSE06": -14.1, "methods_agree_on_the_sign": "yes", "note": "The two paths lead to different reversed states, by different routes, which the methods can rank differently. The two paths differ in kind, as only one has its rows in step at its top."}, "the polarisation that reverses by the tetragonal structure, in μC/cm²": {"r²SCAN+rVV10": -6.4, "r²SCAN": -6.3, "PBEsol": -6.4, "LDA": -7.1, "methods_agree_on_the_sign": "yes"}, "the polarisation that reverses across the cation planes, in μC/cm²": {"r²SCAN+rVV10": -0.4, "r²SCAN": -0.2, "PBEsol": 0.0, "LDA": 0.2, "methods_agree_on_the_sign": "too close to tell"}}, "r²SCAN+rVV10_structure_at_the_top_with_the_layers_changing_roles": {"cell_A": [[10.509, 0.0, 0.0], [0.0, 10.231, 0.0], [0.0, 0.0, 10.238]], "fractional_positions": {"Sm": "0.9992 0.9955 0.0264; 0.2432 0.5019 0.2718", "Zr": "0.0072 0.9969 0.5255; 0.9910 0.2532 0.2778; 0.9961 0.2579 0.7754; 0.0027 0.5010 0.0213; 0.0123 0.4914 0.5249; 0.9882 0.7524 0.2757; 0.9937 0.7504 0.7703; 0.2391 0.9958 0.2831; 0.2421 0.9917 0.7736; 0.2385 0.2321 0.0045; 0.2625 0.2547 0.5257; 0.2428 0.5003 0.7782; 0.2572 0.7605 0.0314; 0.2612 0.7552 0.5271; 0.5023 0.0101 0.0271; 0.5122 0.9972 0.5310; 0.5024 0.2449 0.2798; 0.4938 0.2599 0.7811; 0.5092 0.5173 0.0117; 0.5088 0.4974 0.5252; 0.4950 0.7590 0.2790; 0.4901 0.7617 0.7779; 0.7430 0.0012 0.2748; 0.7463 0.9931 0.7764; 0.7553 0.2492 0.0189; 0.7603 0.2534 0.5275; 0.7351 0.5000 0.2728; 0.7472 0.4972 0.7714; 0.7554 0.7530 0.0192; 0.7599 0.7529 0.5228", "O": "0.1596 0.1131 0.1377; 0.0839 0.1078 0.3765; 0.1710 0.1086 0.6246; 0.1089 0.1259 0.8800; 0.0997 0.3621 0.1419; 0.1395 0.3587 0.4065; 0.1097 0.3682 0.6519; 0.1426 0.3716 0.8962; 0.1552 0.6102 0.1051; 0.0845 0.6142 0.3809; 0.1682 0.6118 0.6274; 0.0843 0.6044 0.8650; 0.1133 0.8561 0.1581; 0.1463 0.8695 0.4062; 0.1052 0.8699 0.6505; 0.1458 0.8610 0.8932; 0.4024 0.1713 0.1209; 0.3397 0.1421 0.3768; 0.4230 0.1449 0.6290; 0.3504 0.1300 0.8755; 0.4010 0.3819 0.3914; 0.3581 0.3870 0.6501; 0.3883 0.3810 0.9150; 0.4044 0.6368 0.1336; 0.3446 0.6546 0.3844; 0.4194 0.6416 0.6316; 0.3464 0.6371 0.8833; 0.3554 0.8956 0.1488; 0.3985 0.8923 0.4003; 0.3594 0.8853 0.6512; 0.3928 0.8851 0.9025; 0.6463 0.1295 0.1409; 0.5923 0.1074 0.3843; 0.6708 0.1069 0.6290; 0.5992 0.1284 0.8874; 0.5679 0.3891 0.1518; 0.6492 0.3626 0.3940; 0.6067 0.3634 0.6456; 0.6421 0.3803 0.8973; 0.6553 0.6236 0.1294; 0.5847 0.6104 0.3774; 0.6688 0.6042 0.6215; 0.6006 0.6290 0.8768; 0.5972 0.8830 0.1507; 0.6470 0.8658 0.3979; 0.6086 0.8642 0.6511; 0.6385 0.8815 0.9041; 0.8904 0.1451 0.1420; 0.8387 0.1366 0.3870; 0.9198 0.1424 0.6309; 0.8474 0.1305 0.8833; 0.8378 0.3888 0.1434; 0.8946 0.3852 0.3989; 0.8602 0.3832 0.6507; 0.8930 0.3738 0.9000; 0.9093 0.6421 0.1251; 0.8316 0.6421 0.3711; 0.9152 0.6401 0.6218; 0.8434 0.6268 0.8824; 0.8447 0.8775 0.1526; 0.8963 0.8832 0.3987; 0.8559 0.8854 0.6445; 0.8835 0.8678 0.8890"}}, "run_times": ["tighter r²SCAN+rVV10 relaxations of the phases in our DFT code, 12 runs (95 atoms): 57 to 345 s each on 8 vCPUs (AMD EPYC, Intel Xeon).", "one route's r²SCAN+rVV10 relaxations and elastic bands in our DFT code, with starts and steps from PET-MAD, 3 runs (95 atoms): 1,322 to 2,317 s each on 8 vCPUs (AMD EPYC, Intel Xeon).", "a search for paths with PET-MAD, and its r²SCAN+rVV10 saddles in our DFT code, 2 runs (95 atoms): 923 to 1,126 s each on 16 vCPUs (AMD EPYC 9R45).", "r²SCAN+rVV10 single points in our DFT code, with a search for lower electronic states and Bader charges (95 atoms): 1,411 s on 16 vCPUs (Intel Xeon 6975P-C).", "the phases, bands and saddle relaxed again in r²SCAN, in our DFT code, with steps from PET-MAD (95 atoms): 3,448 s on 8 vCPUs (Intel Xeon).", "tighter r²SCAN relaxations of the phases in our DFT code (95 atoms): 431 s on 8 vCPUs (Intel Xeon).", "r²SCAN single points in our DFT code, with a search for lower electronic states (95 atoms): 860 s on 16 vCPUs (Intel Xeon).", "the phases, bands and saddle relaxed again in PBEsol, in our DFT code, with steps from PET-MAD (95 atoms): 1,020 s on 8 vCPUs (AMD EPYC).", "tighter PBEsol relaxations of the phases in our DFT code (95 atoms): 380 s on 8 vCPUs (Intel Xeon).", "PBEsol single points in our DFT code, with a search for lower electronic states (95 atoms): 491 s on 16 vCPUs (Intel Xeon).", "the phases, bands and saddle relaxed again in LDA, in our DFT code, with steps from PET-MAD (95 atoms): 4,150 s on 8 vCPUs (Intel Xeon).", "tighter LDA relaxations of the phases in our DFT code (95 atoms): 123 s on 8 vCPUs (AMD EPYC).", "LDA single points in our DFT code, with a search for lower electronic states (95 atoms): 341 s on 16 vCPUs (AMD EPYC 9755).", "HSE06 single points in our DFT code, with a search for lower electronic states (95 atoms): 4,138 s on 16 vCPUs (AMD EPYC 9755).", "r²SCAN+rVV10 single points in our DFT code, with a search for lower electronic states and Berry phases (95 atoms): 1,020 s on 16 vCPUs (AMD EPYC).", "r²SCAN single points in our DFT code, with a search for lower electronic states and Berry phases (95 atoms): 1,273 s on 16 vCPUs (AMD EPYC).", "PBEsol single points in our DFT code, with a search for lower electronic states and Berry phases (95 atoms): 1,828 s on 16 vCPUs (Intel Xeon).", "LDA single points in our DFT code, with a search for lower electronic states and Berry phases (95 atoms): 1,042 s on 16 vCPUs (Intel Xeon).", "r²SCAN+rVV10 single points in our DFT code, with a search for lower electronic states, 2 runs (95 atoms): 190 to 293 s each on 16 vCPUs (Intel Xeon)."]}